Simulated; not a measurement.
{"formula": "CsRbTl2Br4", "space_group": "P2/m", "property": "refractive index and optical absorption", "method": {"name": "r²SCAN+rVV10 by independent particles, moved to HSE06's gap, without excitons, local fields, phonons or spin–orbit coupling", "program": "dft", "known_error": "In our tests on 54 crystals with direct gaps over 1.2 eV, it missed the refractive index measured below the gap by 3% on average, while Abbe numbers were about a quarter too high, and absorption near the edge was often only half the measured."}, "notes": ["If p, d or f levels of Tl form a band edge, spin–orbit coupling mixes them, which can brighten a weak or forbidden transition, though not one that parity forbids, and can shrink the spread between polarisations.", "The onsets share the error of HSE06's gap. In our tests on ten halides of Tl or Pb, HSE06 without spin–orbit coupling missed the measured gap by 0.3 eV on average, either way.", "In our tests on five halides of Tl or Pb, HSE06's gap with the coupling was 0.4 to 1.0 eV narrower than the measured one.", "Coordinates of k are in the reciprocal axes of the conventional cell.", "The remaining notes are on the crystal's structure and ground state.", "Without spin–orbit coupling, the gap in r²SCAN+rVV10 of a halide of Tl or Pb is typically about 10% too narrow.", "With spin–orbit coupling a gap in r²SCAN+rVV10 is usually too narrow, so it needn't be nearer the real one than the gap without."], "caution": "Some of these results are doubtful; see the notes after them.", "structure": {"cell": {"a": 8.328, "b": 4.825, "c": 8.38, "beta": 109.5}, "sites": [["Cs", "1a", 0, 0, 0], ["Rb", "1f", 0, 0.5, 0.5], ["Tl", "1e", 0.5, 0.5, 0], ["Tl", "1g", 0.5, 0, 0.5], ["Br", "2m", 0.2628, 0, 0.7476], ["Br", "2n", 0.2685, 0.5, 0.263]], "relaxed_in": "r²SCAN+rVV10", "starting_structure": "a calculated one from the Alexandria database"}, "values": {"refractive_index_at_long_wavelengths": 1.86, "electronic_permittivity": 3.47, "refractive_index_at_589_nm": 1.92, "refractive_index_at_589_nm_by_polarisation": {"perpendicular to the bc plane": 1.9, "along b": 1.92, "along c": 1.92}, "birefringence_at_long_wavelengths": 0.017, "birefringence_at_589_nm": 0.02, "abbe_number": 22, "onset_of_direct_absorption_at_1_per_μm_eV": 4.37, "onset_above_band_gap_eV": 0.47, "onset_of_direct_absorption_at_10_per_μm_eV": 4.93, "direct_absorption_at_589_nm_per_μm": 0, "efficiency_of_an_ideal_solar_cell_0.5_μm_thick_by_direct_absorption_percent": 0.0}, "ground_state": {"method": "r²SCAN+rVV10", "program": "dft", "energy_above_hull_meV_per_atom": 40, "magnetic_order": "none"}, "notes_on_the_results": {"notes": ["Every transition is moved up by 0.54 eV, which makes the least direct gap 4.01 eV, as in HSE06. The band gap in HSE06 is 3.90 eV, and without phonons nothing is absorbed between the two.", "The transition across r²SCAN+rVV10's least direct gap, at the zone-boundary point k = (0.5, 0, 0), is weak: its Kane energy 2|p|²/m is 0.38 eV, as a mean over polarisations. The first transition at that point whose mean Kane energy is 1 eV or more lies 0.92 eV higher.", "Direct absorption that is under 1 per μm, but can still matter in a thick piece, begins at the least direct gap of 4.01 eV.", "Some polarisation reaches 1 per μm at 4.23 eV, and at 4.63 eV all of them do, a spread of 0.40 eV. The first polarisation lies nearly perpendicular to the bc plane and the last at 8° from c, 84° apart.", "Up to 11 eV, the mean ε₂, smoothed by 0.1 eV, has peaks of 6.3 at 5.9 eV, 5.1 at 7.2 eV, 2.4 at 9.4 eV and 2.5 at 10.4 eV.", "Spin–orbit coupling, which is left out, narrows the least direct gap by 0.22 eV, and may move the onsets by as much."]}, "run_times": {"this_property": ["HSE06 single point with band energies (8 atoms, 16 k-points, bands at 2 k-points): 20 s on 16 vCPUs (Intel Xeon).", "r²SCAN+rVV10 single point with independent-particle optics (8 atoms, 54 k-points, 90 bands, k·p interpolation between the k-points): 60 s on 4 vCPUs (Intel Xeon).", "r²SCAN+rVV10 single point with independent-particle optics (8 atoms, 54 k-points, 1 k-point for the optics, 22 empty bands): 42 s on 4 vCPUs (Intel Xeon).", "Together these used 12 vCPU-minutes."]}}